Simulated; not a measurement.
{"formula": "AuCH5SBr3", "space_group": "P1", "property": "plasma frequency and Fermi velocity", "method": {"name": "r²SCAN+rVV10", "program": "The DFT code and BoltzTraP2 26.3.1", "known_error": "In our tests on 28 metals, its plasma frequencies missed the measured ones by 13% in the median and were mostly too high, most of all in the magnets Fe and FeSn, at 1.7 and 2.6 times the measured."}, "notes": ["BoltzTraP2 interpolated the bands from 811 irreducible k-points. The sums over the Fermi surface are at 300 K, without spin–orbit coupling. The plasma frequency is Drude's, unscreened. All electrons are taken to have one mean free path λ, which isn't calculated. Correlations that make electrons heavier are left out."], "caution": "Some of these results are doubtful; see the notes after them.", "structure": {"cell": {"a": 5.328, "b": 8.065, "c": 8.595, "alpha": 87.66, "beta": 95.49, "gamma": 96.76}, "sites": [["Au", "1a", 0, 0, 0], ["Au", "1a", -0.0099, 0.512, 0.5033], ["C", "1a", 0.3631, 0.0668, 0.4696], ["C", "1a", 0.5877, 0.5203, 0.9227], ["H", "1a", 0.214, -0.0239, 0.4181], ["H", "1a", 0.3072, 0.1225, 0.5721], ["H", "1a", 0.2198, 0.5713, 0.0529], ["H", "1a", 0.4864, 0.4638, 0.8187], ["H", "1a", 0.5279, 0.8535, 0.6369], ["H", "1a", 0.4221, 0.1611, 0.3825], ["H", "1a", 0.6197, 0.6555, 0.9104], ["H", "1a", 0.5309, 0.5588, 0.1929], ["H", "1a", 0.7637, 0.4654, 0.9516], ["H", "1a", 0.7703, 0.0643, 0.6263], ["S", "1a", 0.3963, 0.4613, 0.0812], ["S", "1a", 0.6322, 0.9534, 0.5231], ["Br", "1a", -0.0146, 0.7685, 0.1941], ["Br", "1a", 0.0717, 0.7224, 0.7077], ["Br", "1a", 0.5001, 0.999, 0.9995], ["Br", "1a", 0.4901, 0.514, 0.5004], ["Br", "1a", 0.9102, 0.3, 0.3009], ["Br", "1a", 1.0115, 0.2296, 0.8023]], "relaxed_in": "r²SCAN+rVV10", "starting_structure": "a calculated one from the Alexandria database"}, "values": {"plasma_frequency_eV": 2.8, "rms_fermi_velocity_1e5_m_per_s": 10.6, "resistivity_times_mean_free_path_1e-16_ohm_m2": 66.0, "lowest_plasma_frequency_eV": 0.28, "highest_plasma_frequency_eV": 4.83, "resistivity_times_mean_free_path_along_best_axis_1e-16_ohm_m2": 22.2, "resistivity_times_mean_free_path_along_worst_axis_1e-16_ohm_m2": null}, "ground_state": {"method": "r²SCAN+rVV10", "program": "dft", "energy_above_hull_meV_per_atom": 0, "magnetic_order": "none"}, "notes_on_the_results": {"notes": ["The plasma frequency is 4.83 eV along a, 0.38 at 10° from [01−1] and 0.28 at 16° from [011], with a root mean square of 2.80. On their own k-mesh, these sums have 0.045 states per eV and atom at the Fermi level.", "The resistivity times λ is 22.2 × 10⁻¹⁶ Ω m² along a, 3500 at 9° from [01−1] and 6700 at 15° from [011], with a harmonic mean of 66.0. A product of over 999 isn't given as a value, since it is only rough, and the k-mesh's noise can make it far too low.", "Its free electrons move almost only along one direction. Such a metal often opens a gap by a Peierls distortion, which needs a larger cell or less symmetry than the relaxation allows.", "The remaining notes are on the crystal's structure and ground state.", "The crystal's relaxation moved far from the starting structure.", "The ground state's Fermi level lies about 1.2 eV below a gap of about 1.1 eV, with 2 holes between them for every 22 atoms."]}, "run_times": {"this_property": ["r²SCAN+rVV10 single point with band energies, 5 runs (22 atoms, 144 k-points): from 25 s (bands at 320 k-points) to 1.7 min (bands at 811 k-points) on 16 vCPUs, summing to 5.1 min.", "BoltzTraP2, band interpolation and Boltzmann transport, 3 runs (22 atoms, 2 bands): from 2 s (109 irreducible k-points) to 4 s (811 irreducible k-points) on 4 vCPUs (Intel Xeon), summing to 8 s.", "Together these used 82 vCPU-minutes."]}}